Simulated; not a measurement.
{"formula": "PdP3", "space_group": "Im-3", "property": "relaxed structure and formation energy", "method": {"name": "r²SCAN", "program": "dft", "known_error": "On compounds other than oxides and halides in our tests, it missed measured formation enthalpies by 0.06 eV per atom and volumes by 1.6% on average. Its competing phases and elements may have used any of our builds. Put on one zero, their energies agreed within 0.13 meV per atom in nine of ten, but about one magnetic run in fifty ended in another state."}, "notes": ["A learned potential took the relaxation's first steps, and DFT finished it. No distortion of lower symmetry was looked for, except any that an order of spins or orbitals brings, so the crystal may be unstable against one.", "The hull is built from a list of measured and predicted phases of these elements, in the same method. Most of those were relaxed by a learned potential and then loosely by DFT, which in a few left the potential's cell as it was.", "In our tests the cohesive energies of 22 transition metals missed by 0.4 eV per atom on average, and a compound carries its elements' errors in proportion.", "The states at the Fermi level are averaged over about 0.1 eV.", "The formation energy is relative to fcc Pd (ferromagnetic in r²SCAN, unlike the real metal; the moments lower that metal by about 10 meV per Pd atom) and black P (measured enthalpies usually start from red P or else from white P, which lies higher).", "Our list of phases has no other structure of this formula, so none was compared."], "values": {"formation_energy_eV_per_atom": -0.292, "energy_above_hull_meV_per_atom": 81, "cohesive_energy_eV_per_atom": 3.86, "band_gap_eV": 0.0, "states_at_fermi_level_per_eV_per_atom": 0.48, "unenhanced_sommerfeld_coefficient_mJ_per_K2_per_mol_of_atoms": 1.12, "density_g_per_cm3": 4.84, "volume_Å3_per_atom": 17.11, "magnetic_order": "none", "dimensions_of_bonding": 3, "is_polar": false, "nearest_neighbours_Å": {"P–P": 2.2, "Pd–P": 2.44}, "neighbours": {"Pd": "6 P at 2.44 Å [PdP₆ octahedron, angles 82 to 98°]", "P": "2 P at 2.20 and 2.23 Å and 2 Pd at 2.44 Å"}, "lowest_mixture_of_other_formulas": [{"formula": "PdP2", "space_group": "C2/c", "share_of_atoms": 0.75, "formation_energy_eV_per_atom": -0.497, "structure_is_from": "the Materials Project"}, {"formula": "P", "share_of_atoms": 0.25}], "energy_above_that_mixture_meV_per_atom": 81}, "measured": ["Measured: density 5.787 g/cm³ (x-ray)."], "structure": {"cell": {"a": 8.181}, "sites": [["Pd", "8c", 0.25, 0.25, 0.25], ["P", "24g", 0, 0.1346, 0.3638]], "relaxed_in": "r²SCAN", "before_relaxation": {"source": "a calculated one from the Materials Project", "space_group": "Im-3", "cell": {"a": 8.223}, "sites": [["Pd", "8c", 0.25, 0.25, 0.25], ["P", "24g", 0, 0.1349, 0.3643]]}}, "notes_on_the_results": {"notes": ["Through its 6 P, Pd shares corners with 6 Pd (Pd–P–Pd 114°).", "The relaxed crystal is itself among the listed phases, one from the Materials Project, and the Materials Project or the COD lists a sample in its space group.", "No lower state came from starting with parallel or opposed spins."]}, "run_times": {"relaxation_and_ground_state": ["r²SCAN single point, 6 runs (16 atoms): from 6 s (32 k-points, spin-polarised) to 10 s (7×7×7 k-mesh) on 4 vCPUs (AMD EPYC), summing to 45 s.", "r²SCAN single point, 3 runs (spin-polarised, light settings): from 7 s to 11 s (both of those: 32 atoms, 54 k-points) on 16 vCPUs (AMD EPYC), summing to 28 s.", "r²SCAN relaxation (16 atoms, 6×6×6 k-mesh, 3 steps): 5 s on 16 vCPUs (AMD EPYC).", "r²SCAN single point with band energies (16 atoms, 6×6×6 k-mesh, bands at 57 k-points): 8 s on 16 vCPUs (AMD EPYC).", "Together these used 14 vCPU-minutes."]}}